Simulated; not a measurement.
{"formula": "RbNaNpBr6", "space_group": "P-31c", "property": "Bader charges", "method": {"name": "r²SCAN+U (U = 1 eV on Np), with Bader's analysis of the density", "program": "our DFT code", "known_error": "In our tests on over 100 crystals, our DFT code's and VASP's mean charges of an element differed by 0.01 e in the median, and by about 0.3 e at most, in perchlorates, where our DFT code's match a calculation with all the electrons."}, "notes": ["A Bader charge is not an oxidation state: in a salt it's usually smaller, and in an alloy it also counts how the atoms share the space.", "Our own script averages the atoms' charges, and gives any maximum of the density on a bond between two like atoms of a non-metal or metalloid to those atoms.", "The values leave out spin–orbit coupling.", "The remaining notes are on the crystal's structure and ground state.", "The ground state's moments on neptunium are the spins alone, without the orbital moments that spin–orbit coupling brings. The real moments on neptunium, and their order, may be quite different, or they may vanish.", "With spin–orbit coupling a gap in r²SCAN+U is usually too narrow, so it needn't be nearer the real one than the gap without.", "r²SCAN+U can choose the wrong magnetic order, or give one to a crystal that really has none."], "caution": "The crystal's structure or ground state is in some doubt; see the notes after the results.", "values": {"mean_charges_e": {"Rb": 0.88, "Na": 0.88, "Np": 2.2, "Br": -0.66}, "mean_basin_volumes_Å3": {"Rb": 30.5, "Na": 9.8, "Np": 19.6, "Br": 44.3}}, "structure": {"cell": {"a": 7.468, "c": 14.816}, "sites": [["Rb", "2b", 0, 0, 0], ["Na", "2c", "1/3", "2/3", 0.25], ["Np", "2d", "2/3", "1/3", 0.25], ["Br", "12i", 0.0192, 0.3753, 0.6414]], "relaxed_in": "r²SCAN+U (U = 1 eV on Np)", "starting_structure": "a calculated one from the Alexandria database"}, "ground_state": {"method": "r²SCAN+U", "program": "our DFT code", "energy_above_hull_meV_per_atom": 6, "magnetic_order": "ferromagnetic", "kind_of_order_is_decided_in_this_method": false}, "notes_on_the_results": {"notes": ["The basins leave out 9% of the cell, where the density is under 0.001 electrons per bohr³.", "The remaining notes are on the crystal's structure and ground state.", "The magnetic order is undecided, since the lowest states are too close to rank with confidence. The spins lie 7.5 Å or more apart and hardly couple, so they would be paramagnetic at all but the lowest temperatures.", "The gap depends on the order: in r²SCAN+U and on the same k-points, another state, with opposed spins and no net moment, has a gap that is 0.08 eV wider."]}, "run_times": {"this_property": ["Our DFT code, r²SCAN+U single point with Bader charges (18 atoms, 75 k-points, spin-polarised): 20 s on 16 vCPUs (AMD EPYC)."]}}